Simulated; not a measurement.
{"material": "amorphous SiO₂/largely crystalline HfO₂ with an oxide layer of 75% Dy and 25% Zr", "family": "dipole layers between amorphous silica and largely crystalline hafnia", "design": {"dopant": "Dy", "codopant": "Zr", "share": 25}, "added_cations_1e14_per_cm2": {"Dy": 5.44, "Zr": 1.81}, "method": "Learned potentials made this structure. NEP89 quenched the two films, and PET-MAD relaxed them, and then, with every mass set to 25 u, melted the middle of the stack at 5000 K, held it at 3200 K for 4.5 ps, cooled it to 1400 K in 9 ps and then to 100 K, and relaxed it. r²SCAN in our DFT code at 500 eV (PAW, Γ point, dipole correction) then relaxed it for up to 12 steps, towards 0.12 eV/Å. Atoms tagged 0 stayed where the potentials put them, and those tagged 2 moved as one body. The undoped stacks' and crystalline oxides' values were calculated beforehand in our DFT code, with the same PAW files. A threshold shift is the vacuum step of a blank, which is the same stack with a layer of HfO₂, less this stack's. The learned potential is poor for open 4f shells, so it melted Y in place of Dy, and only the DFT relaxation tells the two apart. There Dy is trivalent, with its 4f electrons held in the core, so their levels are left out of the gap.", "check_against_measurements": "This method missed its check: for six elements, differences between mean shifts were 0.32 V off, where 0.25 was allowed and predicting no change gives 0.44. That supports a large change's direction, and not its size. The other quantities are unchecked. Measured with Dy alone, in other stacks: about −0.25 V from a 1 nm cap, of which an unknown share reached the interface (Van Elshocht et al., Journal of Vacuum Science and Technology B 27, 209, 2009). No measured shift was compared for Zr.", "limits": "There is no silicon channel, gate metal or fixed charge, and the layer was put at the interface by hand. The potentials have no explicit long-range electrostatics. PET-MAD's energies favour large dipoles more than r²SCAN's do, so it probably exaggerates differences between layers. The slab's free faces can set its gap. The melt's height is fixed by an assumed volume for each oxide, which the added thickness mostly repeats.", "note": "This is one small glass. Its step scatters from glass to glass by 0.6 to 1.2 V, depending on the layer, so only the mean of many is a prediction. A state's shares are as our DFT code divides it among the atoms, and another division would give other shares.", "caution": "Some of these results are doubtful; see the notes after them.", "zero_of_the_shifts": "The blank only adds HfO₂ to HfO₂, which should shift nothing, yet its vacuum step lies 0.26 ± 0.05 V from that of the stack with no layer, for an unknown cause. So the zero of these shifts is unsure by about that much, and those from the blank were mostly more negative than the measured ones.", "threshold_shift_of_all_cells_V": {"mean": -0.361, "standard_error": 0.074, "cells": 127, "mean_from_the_stack_with_no_layer": -0.1}, "r2SCAN": {"vacuum_step_hafnia_less_silica_eV": -0.977, "slab_gap_eV": 3.925, "highest_filled_state_shares": {"O": 0.95, "Si": 0.0, "Hf": 0.04, "Dy": 0.0, "Zr": 0.0}, "lowest_empty_state_shares": {"O": 0.37, "Si": 0.02, "Hf": 0.01, "Dy": 0.05, "Zr": 0.55}, "threshold_shift_V": -0.725, "largest_force_left_eV_per_angstrom": 0.067, "dopants": {"Dy": {"effective_coordination_number": 4.65, "oxygen_bond_angstrom": 2.224, "share_of_its_oxygens_on_Si": 0.36, "share_of_its_oxygens_on_Hf": 0.59}, "Zr": {"effective_coordination_number": 5.15, "oxygen_bond_angstrom": 2.074, "share_of_its_oxygens_on_Si": 0.27, "share_of_its_oxygens_on_Hf": 0.64}}, "Si_O_Si_bridges": 42, "oxygens_on_one_Si": 12, "O_O_bonds": 0}, "structure_from_the_learned_potentials": {"cell_angstrom": [10.5, 10.5, 29.0], "elements": "O O O O O Si Si Si Si O Si Si O O O O O O O O Si Si O O Si Si O O O O Si O O Si Si O O Si O O Si Si Si Si O Si O O O O O O Si Si O O O Si O O O O O Si O O O O O Si O O Hf O Hf Hf Hf Hf O O O O O O O O O O O Hf O O O O O O O O O O O O O O Hf Hf Hf O O O O O Hf Hf Hf O O O O O Hf Hf Hf Hf Hf Hf O Hf O Hf Hf O O O O O Hf Hf O O Hf O O O Dy Zr Dy Dy O O O Dy Dy O O O O O O O O Dy O Zr O", "tags": "011010011110010011100101011000111100001111111011100001110000000000111001221111211121211221222121121212211212212121211212122122221122111121222112111111111111111111111", "positions_angstrom": [[1.5, 6.109, 8.52], [0.266, 2.017, 11.427], [10.227, 9.834, 11.591], [9.453, 1.032, 5.193], [1.358, 8.064, 12.227], [4.208, 8.184, 6.198], [9.647, 2.476, 5.988], [7.621, 7.112, 11.585], [10.464, 8.216, 11.438], [4.363, 10.036, 11.181], [8.049, 4.905, 9.376], [3.072, 6.487, 8.386], [7.533, 4.379, 7.889], [2.024, 4.804, 17.931], [8.498, 3.562, 5.574], [2.8, 2.696, 7.512], [2.214, 1.472, 9.804], [2.477, 3.748, 11.159], [6.699, 6.251, 12.653], [9.347, 2.106, 7.551], [7.524, 4.675, 6.303], [1.906, 2.2, 11.21], [7.769, 8.031, 7.632], [5.016, 3.827, 10.654], [6.704, 9.218, 7.661], [0.017, 6.595, 8.802], [7.088, 8.612, 11.608], [3.265, 4.152, 5.428], [8.193, 6.123, 5.918], [9.105, 8.671, 5.392], [3.742, 4.838, 10.964], [9.108, 2.71, 14.09], [9.184, 0.692, 9.684], [6.33, 2.912, 10.932], [9.963, 10.041, 5.704], [0.976, 9.902, 5.185], [5.645, 8.907, 6.476], [2.952, 1.328, 8.376], [6.129, 1.362, 10.48], [2.471, 1.393, 12.523], [7.873, 2.052, 13.331], [5.286, 10.31, 19.167], [9.678, 0.788, 11.199], [5.186, 6.318, 13.303], [7.492, 6.232, 10.174], [2.338, 2.895, 5.955], [8.397, 1.042, 12.169], [3.552, 6.076, 9.917], [6.597, 2.882, 12.597], [3.351, 7.867, 7.551], [0.69, 3.065, 5.823], [9.98, 10.101, 7.326], [4.397, 5.188, 6.066], [5.232, 0.069, 9.911], [5.962, 9.328, 9.128], [4.787, 7.893, 13.634], [5.934, 4.643, 5.863], [2.359, 10.478, 5.8], [3.961, 5.355, 7.634], [3.424, 9.337, 5.378], [2.252, 0.192, 7.432], [2.692, 1.472, 5.205], [4.458, 0.77, 8.64], [8.807, 7.499, 6.524], [10.143, 7.243, 7.388], [4.354, 6.725, 5.451], [0.011, 7.794, 9.879], [9.629, 5.284, 9.194], [7.66, 3.603, 10.299], [9.003, 0.622, 8.108], [7.481, 0.161, 7.678], [9.241, 7.276, 12.052], [3.947, 5.001, 23.386], [5.097, 3.25, 23.811], [3.085, 5.009, 19.671], [8.808, 8.454, 16.433], [3.894, 5.048, 16.153], [0.379, 10.291, 18.43], [10.347, 3.26, 23.815], [7.643, 8.714, 14.931], [9.302, 10.236, 19.809], [9.838, 1.555, 18.274], [2.655, 3.258, 23.762], [10.015, 5.215, 18.236], [5.417, 5.002, 21.997], [2.313, 9.093, 14.525], [0.063, 3.086, 16.346], [5.416, 8.503, 21.995], [10.343, 10.259, 23.81], [8.491, 8.313, 19.773], [7.901, 10.257, 23.761], [7.943, 8.507, 21.803], [5.418, 1.505, 21.992], [10.103, 8.308, 18.332], [2.652, 10.255, 23.758], [9.714, 10.225, 16.501], [6.883, 6.856, 20.185], [2.696, 1.51, 21.803], [4.514, 0.213, 14.071], [2.694, 8.509, 21.798], [1.665, 3.291, 20.116], [5.094, 10.254, 23.808], [5.092, 6.752, 23.81], [9.435, 6.716, 20.293], [0.854, 6.671, 17.746], [1.282, 10.26, 22.285], [5.768, 3.237, 18.368], [7.945, 5.006, 21.806], [10.343, 6.756, 23.811], [7.048, 5.017, 18.261], [7.9, 6.76, 23.761], [2.11, 8.691, 17.87], [6.535, 3.254, 22.285], [8.307, 1.614, 19.676], [1.285, 3.26, 22.287], [5.267, 3.275, 16.379], [1.694, 6.768, 19.837], [7.947, 1.509, 21.804], [2.383, 6.589, 16.062], [7.904, 3.257, 23.762], [3.03, 1.567, 19.722], [3.944, 8.503, 23.384], [9.195, 8.507, 23.389], [8.457, 5.085, 19.737], [6.531, 6.754, 22.286], [9.198, 5.006, 23.39], [2.65, 6.759, 23.754], [3.95, 1.503, 23.386], [4.063, 10.246, 20.263], [0.466, 3.327, 18.333], [6.533, 10.255, 22.285], [0.166, 8.509, 21.999], [3.012, 3.52, 15.039], [6.872, 3.161, 20.17], [9.455, 3.321, 19.869], [7.058, 1.242, 14.485], [9.198, 1.509, 23.39], [3.007, 8.475, 19.706], [0.168, 1.512, 21.999], [2.696, 5.004, 21.801], [1.28, 6.758, 22.282], [6.708, 10.32, 19.957], [10.235, 7.139, 16.005], [0.166, 5.008, 21.997], [8.805, 1.735, 16.232], [3.132, 9.895, 12.901], [3.628, 8.533, 16.177], [0.895, 3.287, 14.336], [7.365, 1.976, 17.889], [1.545, 10.15, 20.128], [4.845, 1.208, 18.457], [4.873, 2.493, 14.461], [1.076, 7.071, 14.228], [5.106, 5.25, 14.529], [4.959, 6.913, 16.547], [4.874, 8.973, 18.306], [4.049, 5.64, 12.322], [4.546, 4.987, 18.129], [4.208, 6.823, 19.752], [4.175, 3.243, 19.788], [1.819, 1.433, 18.17], [6.452, 9.533, 13.428], [0.806, 5.143, 13.657], [5.817, 6.733, 18.379], [7.521, 8.016, 17.944]]}, "structure_after_r2SCAN": {"cell_angstrom": [10.5, 10.5, 29.0], "elements": "O O O O O Si Si Si Si O Si Si O O O O O O O O Si Si O O Si Si O O O O Si O O Si Si O O Si O O Si Si Si Si O Si O O O O O O Si Si O O O Si O O O O O Si O O O O O Si O O Hf O Hf Hf Hf Hf O O O O O O O O O O O Hf O O O O O O O O O O O O O O Hf Hf Hf O O O O O Hf Hf Hf O O O O O Hf Hf Hf Hf Hf Hf O Hf O Hf Hf O O O O O Hf Hf O O Hf O O O Dy Zr Dy Dy O O O Dy Dy O O O O O O O O Dy O Zr O", "tags": "011010011110010011100101011000111100001111111011100001110000000000111001221111211121211221222121121212211212212121211212122122221122111121222112111111111111111111111", "positions_angstrom": [[1.5, 6.109, 8.52], [0.272, 2.065, 11.362], [10.4, 9.864, 11.58], [9.453, 1.032, 5.193], [1.466, 8.01, 12.077], [4.208, 8.184, 6.198], [9.647, 2.476, 5.988], [7.715, 7.064, 11.565], [10.538, 8.227, 11.384], [4.326, 9.997, 11.111], [8.095, 4.87, 9.361], [3.072, 6.487, 8.386], [7.533, 4.379, 7.889], [2.359, 4.579, 17.661], [8.498, 3.562, 5.574], [2.8, 2.696, 7.512], [2.209, 1.454, 9.796], [2.548, 3.766, 11.078], [6.875, 6.135, 12.632], [9.347, 2.106, 7.551], [7.524, 4.675, 6.303], [1.91, 2.257, 11.154], [7.769, 8.031, 7.632], [5.084, 3.828, 10.621], [6.704, 9.218, 7.661], [0.018, 6.59, 8.792], [7.11, 8.534, 11.567], [3.265, 4.152, 5.428], [8.193, 6.123, 5.918], [9.105, 8.671, 5.392], [3.818, 4.855, 10.937], [9.212, 2.612, 13.977], [9.235, 0.638, 9.669], [6.38, 2.884, 10.892], [9.963, 10.041, 5.704], [0.976, 9.902, 5.185], [5.645, 8.907, 6.476], [2.952, 1.328, 8.376], [6.135, 1.333, 10.464], [2.431, 1.471, 12.506], [7.946, 1.976, 13.26], [5.58, 10.069, 18.918], [9.751, 0.777, 11.164], [5.379, 6.144, 13.313], [7.562, 6.2, 10.15], [2.338, 2.895, 5.955], [8.442, 0.963, 12.093], [3.59, 6.096, 9.904], [6.68, 2.831, 12.541], [3.351, 7.867, 7.551], [0.69, 3.065, 5.823], [9.98, 10.101, 7.326], [4.397, 5.188, 6.066], [5.234, 0.052, 9.888], [5.962, 9.312, 9.118], [5.04, 7.685, 13.793], [5.934, 4.643, 5.863], [2.359, 10.478, 5.8], [3.961, 5.355, 7.634], [3.424, 9.337, 5.378], [2.252, 0.192, 7.432], [2.692, 1.472, 5.205], [4.458, 0.77, 8.64], [8.807, 7.499, 6.524], [10.143, 7.243, 7.388], [4.354, 6.725, 5.451], [-0.018, 7.825, 9.823], [9.67, 5.247, 9.161], [7.719, 3.549, 10.255], [9.003, 0.622, 8.108], [7.481, 0.161, 7.678], [9.327, 7.295, 12.025], [4.253, 4.768, 23.14], [5.403, 3.017, 23.565], [3.38, 4.786, 19.457], [9.087, 8.257, 16.207], [4.059, 4.803, 16.074], [0.676, 10.07, 18.186], [10.653, 3.027, 23.569], [7.867, 8.68, 14.789], [9.605, 10.005, 19.568], [10.133, 1.33, 18.047], [2.961, 3.025, 23.516], [10.333, 5.001, 17.999], [5.724, 4.768, 21.751], [2.479, 8.941, 14.346], [0.294, 2.86, 16.132], [5.723, 8.27, 21.748], [10.65, 10.026, 23.564], [8.795, 8.082, 19.534], [8.208, 10.024, 23.514], [8.25, 8.274, 21.557], [5.724, 1.272, 21.746], [10.389, 8.086, 18.078], [2.958, 10.022, 23.511], [10.028, 10.01, 16.278], [7.196, 6.614, 19.942], [3.002, 1.277, 21.556], [4.568, 0.133, 13.884], [3.001, 8.276, 21.552], [1.962, 3.068, 19.863], [5.4, 10.021, 23.561], [5.398, 6.519, 23.563], [9.744, 6.492, 20.049], [1.133, 6.475, 17.489], [1.589, 10.027, 22.038], [6.044, 3.006, 18.18], [8.252, 4.773, 21.559], [10.649, 6.523, 23.565], [7.349, 4.783, 18.008], [8.206, 6.527, 23.514], [2.393, 8.467, 17.628], [6.842, 3.021, 22.039], [8.608, 1.384, 19.443], [1.592, 3.027, 22.04], [5.363, 3.038, 16.252], [1.994, 6.533, 19.572], [8.253, 1.276, 21.558], [2.608, 6.399, 15.819], [8.21, 3.024, 23.516], [3.323, 1.322, 19.478], [4.251, 8.27, 23.137], [9.501, 8.274, 23.142], [8.756, 4.865, 19.486], [6.838, 6.52, 22.04], [9.504, 4.773, 23.143], [2.957, 6.526, 23.507], [4.256, 1.27, 23.14], [4.373, 9.994, 20.028], [0.748, 3.102, 18.095], [6.84, 10.022, 22.039], [0.473, 8.276, 21.752], [3.126, 3.376, 14.882], [7.177, 2.934, 19.942], [9.751, 3.101, 19.622], [7.142, 1.129, 14.385], [9.505, 1.276, 23.143], [3.299, 8.246, 19.458], [0.474, 1.279, 21.752], [3.002, 4.77, 21.554], [1.587, 6.524, 22.036], [7.003, 10.081, 19.706], [10.481, 6.926, 15.742], [0.472, 4.775, 21.75], [9.06, 1.492, 16.036], [3.078, 9.946, 12.78], [3.912, 8.29, 15.904], [1.064, 3.094, 14.122], [7.642, 1.745, 17.672], [1.855, 9.935, 19.879], [5.133, 0.977, 18.24], [4.978, 2.389, 14.304], [1.322, 6.839, 13.996], [5.284, 4.933, 14.386], [5.157, 6.618, 16.378], [5.174, 8.751, 18.03], [4.17, 5.664, 12.282], [4.86, 4.765, 18.002], [4.511, 6.621, 19.55], [4.462, 2.997, 19.591], [2.115, 1.209, 17.919], [6.52, 9.448, 13.393], [0.976, 4.94, 13.369], [6.111, 6.505, 18.158], [7.812, 7.786, 17.707]]}, "notes_on_the_results": {"known_limit": "Where our DFT code holds a lanthanide's 4f shell in the core, it uses pslibrary's PAW files with an added f projector. That projector was set by agreement with VASP, so a repeat in VASP isn't wholly independent. "}, "run_times": ["melt and quench of 2 cells with the learned potential PET-MAD, 64 runs (165 atoms): 3,005 to 5,240 s each on 4 vCPUs (AMD EPYC).", "r²SCAN relaxation in our DFT code, 128 runs (165 atoms): 149 to 958 s each on 16 vCPUs (AMD EPYC, Intel Xeon).", "HSE06 single point in our DFT code, 4 runs (165 atoms): 611 to 1,019 s each on 16 vCPUs (AMD EPYC, Intel Xeon)."]}